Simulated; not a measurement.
{"step": "Ru(EtCp)2* → Ru(EtCp)* + (EtCp)*", "covered_by": "H*, 16 in the cell, or 10.1 a nm²", "abbreviations": {"EtCp": "ethylcyclopentadienyl, C7H9"}, "face": "Ru(0001)", "about": "Part of a network of reactions for the thermal atomic layer deposition of Ru on itself. The slab was cut from the crystal at rev-vdW-DF2's lattice (a = 2.711, c = 4.276 Å), and is 6.4 Å thick, with its lowest 50% of atoms held. In rev-vdW-DF2's tests of this slab with Cl, CO and an adatom, a finer k-mesh than the energies' moved an energy of adsorption by up to 0.01 eV (0.5%), a wider cell (where the site was the same) by 0.01 eV (0.6%), and more held layers by 0.07 eV (3.3%), where the percentages are of those energies' mean size.", "method": "Plane-wave PAW DFT in our DFT code. rev-vdW-DF2 made the structures and vibrations, from starts that learned potentials proposed, and r²SCAN+rVV10, optB88-vdW and RPBE are single points on those structures. optB88-vdW is close kin to rev-vdW-DF2, so their agreement shows little. RPBE has no dispersion, so it binds large fragments too weakly, to the slab and to each other. A star marks what is adsorbed. Energies are electronic, with no zero-point energy unless they say so. PET-MAD ran with D3 dispersion. The slab is Ru100, with its lowest 50 atoms held, in a cell of 1.59 nm² by 27.5 Å, with a dipole correction. Its k-mesh is 2×2 shifted for structures and 3×3 shifted for energies, which are extrapolated from a Gaussian smearing of 0.2 eV. Each energy had a search for lower electronic states. rev-vdW-DF2's also tested for a magnet, and the other methods have spin only where it found one. In a bond or a structure the slab's atoms are marked (s) and the layer's (l), and z is from the slab's highest atom under the layer alone. Atoms count as bonded within 1.22 times the sum of their covalent radii plus 0.1 Å, and hollows of different stacking aren't told apart. Wavenumbers are with the slab held still, so by the reduced mass the stretch of a bond to one of its atoms is too low, by up to about half where that atom is much the lighter. The layer is held still too, so the stretch of a heavy atom's bond to one of its light atoms can be several times too low. The layer's copies are spectators, and whatever the equation names is added to them. Every structure has that same count, which stay whole on the slab but are arranged anew, and its energy is taken against the layer alone, as its own search arranged it, which needn't be the lowest way. What is added can squeeze the spectators into the rest of a small cell, which can cost more than on a wide face at this coverage. Only a metal atom that is added, bare or in a complex, may bond to spectators, and not if one of its ligands is their like. Any other bond to one counts as another species, and so as another step. Whether such a layer would form, or last at a process's temperature, isn't tested here. Each reactant and product is at its lowest found, in a cell of its own with the whole layer. But Ru(EtCp)2* was sought by landing the free molecule, so a lower form may lie behind a barrier. A path may pass through such a form, and the values still count from the given one.", "the_layer_alone_in_rev-vdW-DF2": {"copies_by_their_bonds": {"H to 3 Ru": 16}}, "search": "The learned potential PET-MAD began 32 scans, tried tops in 80 further arrangements of the spectators, and refined the lowest. DFT tried 4 of its lowest paths, and a lower one may exist. Moves between sites, of the spectators too, are taken to be faster than the step.", "known_errors": ["Against 15 barriers of small molecules on Ru, Rh, Ir and NiAl, derived from measurements (three are those of functionals that match molecular beams, one of them RPBE), the mean absolute error was 0.41 eV (46% of the mean size) in rev-vdW-DF2, 0.50 (55%) in r²SCAN+rVV10, 0.35 (39%) in optB88-vdW and 0.16 (18%) in RPBE. On average rev-vdW-DF2 put the 7 from the gas 0.56 eV (77%) too low, the 5 splittings on the surface 0.29 eV (31%) too low and the 3 recombinations 0.28 eV (22%) too high. In rev-vdW-DF2, 29 differences between them of over 0.2 eV (0.87 on average) were 58% off, and 86% had the right sign. So rev-vdW-DF2 missed our pass mark (0.2 eV and 25%, with differences under 50% off and 85% right in sign). RPBE met it. Trends between faces are barely tested. No measured case had a halogen, a precursor or a large ligand, or was on Mo or a silicide.", "In all 26 whole reactions that were checked against tabulated enthalpies (of metal halides, carbonyls and RuO₄), all four methods put the way from the gaseous precursor to the film too far uphill, by a mean 1.6 to 1.9 eV a molecule (47% to 57% of the mean size). Their spread doesn't show this error, and how it's shared among the steps is unknown.", "That check is of clean faces. Among spectators only two values were checked, water's binding among O on Ru and CO's barrier to burning among O on Rh (with 0.44 of a layer, against the measured 0.5), and the mean absolute error was 0.18 eV (20% of the mean size) in rev-vdW-DF2, 0.33 (37%) in r²SCAN+rVV10, 0.18 (21%) in optB88-vdW and 0.27 (30%) in RPBE. These are too few for a pass.", "A lower arrangement may exist. A fragment that is no step's reactant has seldom had such a start.", "Of 161 random states and tops on covered faces, a search twice as long from another seed found one lower by over 0.1 eV for 29 (18%), by 1.12 eV at most, and only a higher one for 25. It found one for 1 of the 2 that had none.", "In 14 random cases with no spin in the narrower cells, VASP's r²SCAN+rVV10 gave the saddles' heights over their two ends within 0.008 eV of this program's on average (1.0% of their mean size), and 0.04 eV at worst."], "outcome": "The top is a saddle that was converged on DFT's forces, with a negative curvature along its mode. DFT relaxations from its two sides gave the structures before and after it. Those could stop at 0.05 eV/Å, so either may be a shelf and no true minimum. It's the highest point of a path of several stages, not all of which DFT followed. The reactants are still whole on both sides of this saddle, so it only changes how they're bound. ", "top_above_the_reactants_eV": {"covered": {"rev-vdW-DF2": 1.49, "r²SCAN+rVV10": 1.55, "optB88-vdW": 1.53, "RPBE": 1.81, "range": "0.32 eV, 20% of their mean size (0.06 eV without RPBE)"}, "clean": {"rev-vdW-DF2": 1.25, "r²SCAN+rVV10": 1.25, "optB88-vdW": 1.31, "RPBE": 1.61}}, "top_above_the_free_molecule_eV": {"covered": {"rev-vdW-DF2": 0.24, "r²SCAN+rVV10": -0.06, "optB88-vdW": 0.25, "RPBE": 2.62, "range": "2.68 eV, 338% of their mean size (0.31 eV without RPBE)", "signs": "differ"}, "clean": {"rev-vdW-DF2": -0.2, "r²SCAN+rVV10": -0.58, "optB88-vdW": -0.15, "RPBE": 2.18}}, "rise_of_the_top_from_the_clean_face_eV": {"rev-vdW-DF2": 0.44, "r²SCAN+rVV10": 0.53, "optB88-vdW": 0.39, "RPBE": 0.44, "range": "0.14 eV, 31% of their mean size (0.14 eV without RPBE)", "signs": "agree"}, "rates": {"about": "By transition-state theory, at kT/h over the highest in free energy of the top and the two sides, with no tunnelling, diffusion or count of equivalent paths. Where two fragments meet, a constant is per site, and is to be multiplied by both coverages. The adsorbate's atoms vibrate harmonically on a rigid slab, with imaginary modes and those under 50 cm⁻¹ raised to that, which understates the entropy of what is loosely bound. They leave out the layer's own vibrations and the entropy of its arrangements. The products apart have no energy here, so no rise to them is counted.", "°C": [200, 300, 400], "forward": {"rev-vdW-DF2_zero_point_change_to_the_top_eV": -0.12, "rev-vdW-DF2_prefactor_over_the_top_at_300_°C_per_s": "8.8e+12", "log10_rate_constant_per_s": {"rev-vdW-DF2": [-1.7, 0.9, 2.7], "r²SCAN+rVV10": [-2.4, 0.3, 2.2], "optB88-vdW": [-2.2, 0.5, 2.4], "RPBE": [-5.2, -2.0, 0.3], "range": [3.5, 2.9, 2.4], "range_without_RPBE": [0.7, 0.6, 0.5]}}, "from_the_gas": {"about": "Of an ideal gas that is trapped at every collision, and then either leaves or takes this step, on 15 sites a nm². It assumes a free way to where the path begins, which may be a ready hole in the layer, so the real chance may be orders of magnitude lower.", "collisions_per_site_and_s_at_10_Pa": [4800.0, 4300.0, 4000.0], "log10_chance_per_collision_if_the_way_in_is_free": {"rev-vdW-DF2": [-6.4, -6.0, -5.8], "r²SCAN+rVV10": [-3.2, -3.4, -3.6], "optB88-vdW": [-6.5, -6.1, -5.8], "RPBE": [-31.8, -27.0, -23.6], "range": [28.6, 23.6, 20.0], "range_without_RPBE": [3.3, 2.7, 2.2]}}}, "in_rev-vdW-DF2": {"apart": {"Ru(EtCp)2*": "C to 1 Ru (×3); H to 1 Ru"}, "along_the_path": {"before": {"eV_against_the_top_on_the_structures_mesh": -1.47, "parting_Ru1–C30_Å": 2.23, "bonded": "C to 1 Ru (×3); H to 1 Ru"}, "top": {"eV_against_the_top_on_the_structures_mesh": 0.0, "parting_Ru1–C30_Å": 2.13, "bonded": "C to 1 Ru (×4); C to 2 Ru"}, "after": {"eV_against_the_top_on_the_structures_mesh": -2.22, "parting_Ru1–C30_Å": 2.51, "bonded": "Ru to 3 Ru; C to 1 Ru (×4); C to 3 Ru"}}, "at_the_top": {"bonds_to_the_slab_Å": {"C25–Ru(s)": [2.35], "C26–Ru(s)": [2.33], "C28–Ru(s)": [2.12], "C30–Ru(s)": [2.28, 2.46], "C32–Ru(s)": [2.15]}, "own_bonds_Å": {"C2–C6": 1.53, "Ru1–C9": 2.16, "C6–C9": 1.5, "Ru1–C10": 2.14, "C9–C10": 1.44, "Ru1–C12": 2.15, "C10–C12": 1.44, "Ru1–C14": 2.14, "C12–C14": 1.43, "Ru1–C16": 2.12, "C9–C16": 1.45, "C14–C16": 1.44, "C18–C22": 1.52, "C22–C25": 1.51, "C25–C26": 1.43, "Ru1–C28": 2.38, "C26–C28": 1.48, "Ru1–C30": 2.13, "C28–C30": 1.5, "Ru1–H31": 1.85, "C30–H31": 1.22, "C25–C32": 1.48, "C30–C32": 1.48}, "bader_charge_e": -0.11, "bader_charges_e": {"Ru1": 0.56, "C2": 0.03, "C6": 0.07, "C9": -0.06, "C10": -0.1, "C12": -0.1, "C14": -0.09, "C16": -0.09, "C18": 0.03, "C22": 0.06, "C25": -0.07, "C26": -0.11, "C28": -0.26, "C30": -0.35, "C32": -0.14}, "work_function_eV": {"the_layer_alone": 5.28, "with_it": 3.84}, "wavenumbers_cm-1": "79i 33 40 55 56 60 71 75 87 92 144 162 181 221 228 233 265 272 335 368 391 407 421 431 461 501 547 562 574 601 617 627 708 747 756 760 786 799 805 809 831 848 857 870 876 885 950 967 973 999 1030 1031 1038 1042 1051 1055 1076 1108 1169 1184 1202 1207 1222 1243 1246 1253 1296 1327 1343 1356 1363 1365 1370 1375 1411 1418 1435 1442 1446 1446 1452 1842 2866 2902 2933 2934 2935 2940 2942 2997 3004 3015 3015 3067 3088 3102 3129 3134 3146", "to_the_nearest_spectators_Å": ["H20–H(l) 2.06", "H24–H(l) 2.24", "H7–H(l) 2.39"], "structure_Å": "Ru1 0.00 0.00 3.57; C2 -3.32 -1.73 4.09; H3 -2.54 -2.19 3.45; H4 -4.29 -2.08 3.71; H5 -3.20 -2.12 5.11; C6 -3.23 -0.21 4.03; H7 -3.43 0.14 3.01; H8 -4.03 0.23 4.66; C9 -1.92 0.36 4.48; C10 -1.01 -0.18 5.45; H11 -1.12 -1.12 5.97; C12 0.11 0.72 5.60; H13 0.96 0.58 6.25; C14 -0.09 1.82 4.70; H15 0.59 2.66 4.54; C16 -1.33 1.59 4.00; H17 -1.74 2.22 3.21; C18 4.17 -3.62 3.73; H19 4.33 -4.36 4.53; H20 4.85 -3.88 2.90; H21 4.48 -2.64 4.12; C22 2.71 -3.63 3.30; H23 2.08 -3.49 4.20; H24 2.44 -4.62 2.91; C25 2.25 -2.56 2.33; C26 2.83 -1.25 2.22; H27 3.78 -0.97 2.67; C28 1.76 -0.25 1.98; H29 1.81 0.80 2.31; C30 0.49 -1.03 1.77; H31 -0.65 -0.63 1.95; C32 0.80 -2.44 2.09; H33 0.08 -3.11 2.58; Ru(s) 3.18 -2.35 0.19; Ru(s) 1.88 -0.02 -0.12; Ru(s) 0.50 -2.41 -0.04; Ru(s) -0.85 -0.03 -0.03; H(l) 4.59 -3.14 1.00; H(l) 3.24 -5.52 1.01; H(l) -3.50 1.50 1.03"}}, "notes": ["On the clean face, the saddle's mode hardly changes the reacting Ru–C distance, so it's mainly another motion, such as a turn, a slide or an approach to the slab.", "In RPBE the reactant lies above the free molecule at this structure, so barriers and rates from that state mean little there."], "doubts": ["The barrier to getting through the layer from the gas has no estimate here, and may be what limits this step."], "run_times": ["a search for a fragment's layers with the learned potential PET-MAD (138 atoms): 2,236 s on 16 vCPUs (AMD EPYC).", "anneals by molecular dynamics, and relaxations with a learned potential, and not DFT (116 atoms): 110 s on one shared H100.", "relaxations with a learned potential, and not DFT (116 atoms): 1 s on one shared H100.", "rev-vdW-DF2 relaxation of a slab in our DFT code, 5 runs (116 atoms): 65 to 98 s each on 16 vCPUs (AMD EPYC).", "rev-vdW-DF2 single point on a slab in our DFT code, with a search for lower electronic states, 4 runs (116 to 149 atoms): 39 to 1,334 s each on 16 vCPUs (AMD EPYC).", "a search for a fragment's poses with the learned potential PET-MAD (133 atoms): 593 s on 16 vCPUs (AMD EPYC).", "a search for a step's saddles with the learned potential PET-MAD, 2 runs (133 to 149 atoms): 3,059 to 5,500 s each on 16 vCPUs (AMD EPYC).", "a search for a fragment's poses among spectators with the learned potential PET-MAD (149 atoms): 408 s on 16 vCPUs (AMD EPYC).", "rev-vdW-DF2 search for a saddle and its ends in our DFT code, with the learned potential PET-MAD choosing the steps (149 atoms): 13,401 s on 16 vCPUs (AMD EPYC).", "r²SCAN+rVV10 single point on a slab in our DFT code, with a search for lower electronic states, 2 runs (116 to 149 atoms): 326 to 572 s each on 16 vCPUs (AMD EPYC).", "optB88-vdW single point on a slab in our DFT code, with a search for lower electronic states, 2 runs (116 to 149 atoms): 128 to 162 s each on 16 vCPUs (AMD EPYC).", "RPBE single point on a slab in our DFT code, with a search for lower electronic states, 2 runs (116 to 149 atoms): 71 to 132 s each on 16 vCPUs (AMD EPYC).", "rev-vdW-DF2 force constants of an adsorbate by finite differences in our DFT code, 6 runs (149 atoms): 1,504 to 2,139 s each on 16 vCPUs (AMD EPYC)."]}